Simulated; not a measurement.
{"formula": "TiO2", "space_group": "P4_2/mnm", "property": "refractive index and optical absorption", "method": {"name": "r²SCAN by independent particles, moved to HSE06's gap, without excitons, local fields, phonons or spin–orbit coupling", "program": "dft", "known_error": "In our tests on 54 crystals with direct gaps over 1.2 eV, it missed the refractive index measured below the gap by 3% on average, while Abbe numbers were about a quarter too high, and absorption near the edge was often only half the measured."}, "notes": ["The onsets share the error of HSE06's gap. In our tests on 25 oxides of early transition metals to which it gave 2 to 4 eV, HSE06 missed the measured gap, mostly an edge of absorption, by 0.4 eV on average, and was usually too wide.", "The remaining notes are on the crystal's structure and ground state.", "A real form can lie above another if it is made at high pressure or temperature. DFT can also misrank two forms, as r²SCAN puts rutile above anatase, and hcp Co above bcc.", "The gap in r²SCAN is typically 20 to 30% too narrow, by our tests."], "structure": {"cell": {"a": 4.597, "c": 2.953}, "sites": [["Ti", "2a", 0, 0, 0], ["O", "4f", 0.3046, 0.3046, 0]], "relaxed_in": "r²SCAN", "starting_structure": "a measured one from the Crystallography Open Database"}, "values": {"refractive_index_at_long_wavelengths": 2.45, "electronic_permittivity": 5.99, "refractive_index_at_589_nm": 2.57, "refractive_index_at_589_nm_by_polarisation": {"across c": 2.5, "along c": 2.7}, "birefringence_at_long_wavelengths": 0.185, "birefringence_at_589_nm": 0.202, "abbe_number": 16, "onset_of_direct_absorption_at_1_per_μm_eV": 3.89, "onset_above_band_gap_eV": 0.5, "onset_of_direct_absorption_at_10_per_μm_eV": 4.17, "direct_absorption_at_589_nm_per_μm": 0, "efficiency_of_an_ideal_solar_cell_0.5_μm_thick_by_direct_absorption_percent": 0.3}, "measured": ["The measured refractive index is 2.67, for light of 2,000 nm polarised along c, by minimum deviation in a prism, on a single crystal (Bond, Journal of Applied Physics, 1965).", "The measured refractive index is 2.424, for light of 2,000 nm polarised in the basal plane, by minimum deviation in a prism, on a single crystal (Bond, Journal of Applied Physics, 1965).", "An index that is measured with visible or near-infrared light lies above its long-wavelength limit, and the more so the nearer the light is to the gap.", "Measured: electronic permittivity 7.37 (rutile, weighted mean over directions).", "Measured: electronic permittivity 7 (rutile).", "Measured: refractive index 2.62 (rutile, smaller of the two principal indices).", "Measured: refractive index 2.62 (rutile, at 589 nm, in the basal plane, natural mineral).", "Measured: refractive index 2.8 (rutile, at 780 nm, along c).", "Measured: refractive index 2.903 (rutile, at 589 nm, higher of two principal indices).", "Measured: refractive index 2.58 (rutile, single crystal, at 632.8 nm, in the basal plane).", "Measured: refractive index 2.71 (rutile, at 1529.6 nm, along c).", "Measured: refractive index 2.56 (at 671 nm, in the basal plane).", "Measured: size of the birefringence 0.287 (rutile, mean value).", "Measured: size of the birefringence 0.287 (rutile, visible)."], "ground_state": {"method": "r²SCAN", "program": "dft", "energy_above_hull_meV_per_atom": 14, "magnetic_order": "none"}, "notes_on_the_results": {"notes": ["Every transition is moved up by 1.16 eV, which makes the least direct gap 3.38 eV, as in HSE06. That is also its band gap.", "The transition across r²SCAN's least direct gap, at Γ, is forbidden or nearly so: its Kane energy 2|p|²/m is under 0.01 eV. The first transition at that point whose mean Kane energy is 1 eV or more lies 0.77 eV higher.", "Direct absorption that is under 1 per μm, but can still matter in a thick piece, begins at the least direct gap of 3.38 eV.", "The polarisations' onsets lie close together: their spread, from where one reaches 1 per μm to where all do, is 0.06 eV.", "Up to 10 eV, the mean ε₂, smoothed, has peaks of 10 at 4.6 eV, 10 at 5.0 eV, 8.8 at 6.0 eV and 9.9 at 9.1 eV.", "The remaining notes are on the crystal's structure and ground state.", "The crystal lies 14 meV per atom above another structure of this formula, a measured one (COD 7206075) in space group I4_1/amd."]}, "run_times": {"this_property": ["HSE06 single point with band energies (6 atoms, 200 k-points, bands at 3 k-points): 1.7 min on 16 vCPUs (Intel Xeon).", "r²SCAN single point with independent-particle optics, 2 runs (6 atoms, 250 k-points): 4 s (1 k-point for the optics, 19 empty bands) and 16 s (26 empty bands) on 4 vCPUs (Intel Xeon).", "Together these used 29 vCPU-minutes."]}}